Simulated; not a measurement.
{"formula": "WH", "space_group": "P6_3/mmc", "property": "Seebeck coefficient against doping and temperature", "of": {"carriers": "holes"}, "method": {"name": "Boltzmann equation at a constant relaxation time, on HSE06's bands with spin–orbit coupling, as our own script fitted them to its levels and r²SCAN's", "program": "The DFT code and BoltzTraP2 26.3.1", "known_error": "In our tests on five undoped semimetals at 300 K, it had the wrong sign in two, and missed the measured coefficients by 8 to 79 μV/K, while it gave another, Fe₂VAl, a false gap of about 1 eV. In later tests with the DFT code on ScAs and WSi₂, whose bands overlap by over 1 eV, it had the right signs, and missed their small coefficients by up to 7 μV/K. Our only test on a doped crystal whose bands overlap by over 0.1 eV in r²SCAN was Cu₃SbSe₄, which is really a semiconductor, and there it missed measured coefficients by up to 370 μV/K."}, "notes": ["Each mass is that of one parabolic band with as many holes and the same conductivity or Seebeck coefficient. Those are of the holes alone, and count the undoped crystal's own among them.", "The values without an axis are for grains of all orientations side by side.", "While one sign of carrier conducts, the coefficient depends on how the relaxation time changes with energy, and not on its length. The second set of values has scattering in proportion to the density of states, which in doped crystals missed measurements by more, nearly always falling short, and sometimes had the wrong sign. Among undoped semimetals it had the measured sign in CoSi, NbP, NbAs, TaAs and ScAs, but on r²SCAN's bands not in Fe₂VAl.", "Doping only moves the Fermi level in the static crystal's bands, which is crude at 10²¹ per cm³. Phonon drag and polarons are left out, and whether the crystal can be so doped or so heated isn't calculated."], "caution": "Some of these results are doubtful; see the notes after them.", "structure": {"cell": {"a": 2.927, "c": 4.734}, "sites": [["W", "2c", "1/3", "2/3", 0.25], ["H", "2a", 0, 0, 0]], "relaxed_in": "r²SCAN", "starting_structure": "a calculated one from the Open Quantum Materials Database"}, "values": {"seebeck_coefficient_microvolt_per_K": null}, "ground_state": {"method": "r²SCAN", "program": "dft", "energy_above_hull_meV_per_atom": 191, "magnetic_order": "none"}, "notes_on_the_results": {"notes": ["The interpolation misses further points by about 13 meV, which is more than our check allows. So the figures are only a guide, and aren't counted as this crystal's values.", "The bands are r²SCAN's, corrected by a fit to HSE06's own levels at 72 k-points. Near the edges the fit misses a point that is left out of it by about 3 meV, on average.", "The bands have an overlap of 1.69 eV, against an overlap of 1.62 eV in r²SCAN with spin–orbit coupling. A narrow gap or an overlap can change much with the method, and these results with it.", "Within 0.3 eV of their top, the valence bands have maxima at L (3 valleys) and at a point near k = (0.45, 0.09, 0.5) (6 valleys, 0.03 eV lower). Here k is in the reciprocal axes of the conventional cell. Valleys with a barrier of under 15 meV between them count as one.", "BoltzTraP2 interpolated the bands from 597 k-points that symmetry leaves distinct, and misses further points in and around the overlap by about 13 meV.", "If the real crystal has a gap, even HSE06 may leave it too narrow or closed, since the structure was relaxed without one, which can move the bonds that set it.", "The undoped crystal's own electrons and holes change the coefficient by 10 μV/K or more up to 10²¹ per cm³ at 300 K, up to 10²¹ at 600 K and up to 10²¹ at 900 K, and the second set's often at heavier doping and lower temperature too. Those values hang on the overlap, and on giving electrons and holes the same relaxation time.", "The undoped values hang on the overlap, and the coefficient above all on the assumption that electrons and holes have the same relaxation time. At 900 K the two sets disagree even in its sign, so the bands alone don't settle it.", "The highest power factor is sought among the dopings of 10¹⁷ to 10²¹ per cm³ that give the coefficient the carriers' own sign, and leave the Fermi level within 0.5 eV of the overlap. At 300, 600 and 900 K it is still rising at one of those limits. At 300, 600 and 900 K its coefficient is under 100 μV/K in size, so the carriers' own conduction of heat would leave a poor thermoelectric."]}, "run_times": {"this_property": ["r²SCAN+SOC single point with band energies, 4 runs (4 atoms, 1,764 k-points): from 13 s (bands at 24 k-points) to 16 s (bands at 105 k-points) on 4 vCPUs (Intel Xeon), summing to 59 s.", "r²SCAN+SOC single point with band energies, 2 runs (4 atoms, 1,764 k-points): 5 s (bands at 272 k-points) and 8 s (bands at 245 k-points) on 16 vCPUs (Intel Xeon).", "Gaussian-process model of a hybrid's correction to the bands, 3 runs: 1 s each on 4 vCPUs (AMD EPYC), summing to 3 s.", "HSE06+SOC single point with band energies, 2 runs (4 atoms, 245 k-points, light settings): 24 s (bands at 20 k-points) and 40 s (bands at 28 k-points) on 16 vCPUs (Intel Xeon).", "BoltzTraP2, band interpolation and Boltzmann transport (4 atoms, 7 bands, 597 irreducible k-points): 19 s on 4 vCPUs (AMD EPYC).", "BoltzTraP2, band interpolation and search for valleys (4 atoms, 7 bands, 597 irreducible k-points): 11 s on 4 vCPUs (AMD EPYC).", "Together these used 27 vCPU-minutes."]}}